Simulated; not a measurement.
{"formula": "LiMnPa2Se6", "space_group": "R3", "property": "relaxed structure and formation energy", "method": {"name": "r²SCAN+rVV10", "program": "dft", "known_error": "On compounds of Pa to Cm in our tests, with or without rVV10, it missed over 50 measured formation enthalpies by 0.07 to 0.08 eV per atom and 147 volumes by 2.2% on average. Its competing phases and elements may have used any of our builds. Put on one zero, their energies agreed within 0.13 meV per atom in nine of ten, but about one magnetic run in fifty ended in another state."}, "notes": ["A learned potential took the relaxation's first steps, and DFT finished it. No distortion of lower symmetry was looked for, except any that an order of spins or orbitals brings, so the crystal may be unstable against one.", "The values with spin–orbit coupling rest on a further run, with no atom moved and the spins started along c. All the others leave it out. With Pa to Cm we haven't tested the coupling's effect on the formation energy against measurement, and it can differ much between functionals and between programs.", "The hull is built from a list of measured and predicted phases of these elements, in the same method. Most of those were relaxed by a learned potential and then loosely by DFT, which in a few left the potential's cell as it was.", "In our tests the cohesive energies of 22 transition metals missed by 0.4 eV per atom on average, and a compound carries its elements' errors in proportion.", "In our tests the cohesive energies of Th to Cm missed by up to 1 eV per atom.", "A label such as Pa1 counts that element's sites, in the structure's order.", "Our list of phases has no other structure of this formula, so none was compared.", "Few compounds of Pa have been made, so a missing competing phase is likelier than usual.", "A partly filled 5f shell has several states in r²SCAN, and a calculation can end in one that is up to 0.1 eV per atom above the lowest, with another gap and another ranking of the magnetic orders.", "The moments on protactinium are the spins alone, without the orbital moment, which opposes the spin and is usually as large or larger. The real moments on protactinium, and their order, may be quite different, or they may vanish.", "Protactinium has no stable isotope, so this crystal is radioactive.", "Its gap is called direct or indirect in the zone of the magnetic cell, which is twice as large as the crystal's primitive cell and folds its bands. r²SCAN puts the filled 5f levels of protactinium too high and the empty ones too low, so the real gap may be much wider than r²SCAN's.", "Its band edges weren't searched for again with spin–orbit coupling, so its gap with that may be too wide. Its two gaps alone don't show whether spin–orbit coupling has inverted the bands.", "With spin–orbit coupling a gap in r²SCAN+rVV10 is usually too narrow, unless the bands are inverted, so it needn't be nearer the real one than the gap without.", "r²SCAN+rVV10 can choose the wrong magnetic order, or give one to a crystal that really has none."], "values": {"formation_energy_eV_per_atom": -1.351, "energy_above_hull_meV_per_atom": 83, "cohesive_energy_eV_per_atom": 4.85, "band_gap_eV": 0.36, "gap_is_direct": false, "least_direct_gap_eV": 0.37, "density_g_per_cm3": 6.34, "volume_Å3_per_atom": 26.13, "magnetic_order": "antiferromagnetic", "kind_of_order_is_decided_in_this_method": true, "net_moment_μB_per_formula_unit": 0.0, "formation_energy_with_spin_orbit_eV_per_atom": -1.358, "band_gap_with_spin_orbit_eV": 0.14, "dimensions_of_bonding": 3, "is_polar": true, "nearest_neighbours_Å": {"Mn–Se": 2.67, "Li–Se": 2.68, "Pa–Se": 2.77}, "neighbours": {"Li": "6 Se (3 at 2.68 and 3 at 2.91 Å) [LiSe₆ octahedron, angles 81 to 98°]", "Mn": "6 Se (3 at 2.67 and 3 at 2.75 Å) [MnSe₆ octahedron, angles 87 to 93°]", "Pa1": "6 Se at 2.85 Å [PaSe₆ octahedron, angles 83 to 97°]", "Pa2": "6 Se at 2.77 Å [PaSe₆ octahedron, angles 86 to 95°]", "Se1": "1 Mn at 2.67 Å, 2 Pa at 2.77 and 2.85 Å and 1 Li at 2.91 Å", "Se2": "1 Li at 2.68 Å, 1 Mn at 2.75 Å and 2 Pa at 2.77 and 2.85 Å"}, "shortest_distances_of_other_pairs_Å": {"Mn–Pa": 3.51, "Li–Pa": 3.62}, "lowest_mixture_of_other_formulas": [{"formula": "Li3Mn2PaSe6", "space_group": "C2/m", "share_of_atoms": 0.4, "formation_energy_eV_per_atom": -1.329, "structure_is_from": "Alexandria"}, {"formula": "Pa2Se5", "space_group": "C2/c", "share_of_atoms": 0.233, "formation_energy_eV_per_atom": -1.496, "structure_is_from": "Alexandria"}, {"formula": "PaSe2", "space_group": "Pnma", "share_of_atoms": 0.2, "formation_energy_eV_per_atom": -1.637, "structure_is_by_analogy": true}, {"formula": "MnPaSe3", "space_group": "Cmcm", "share_of_atoms": 0.167, "formation_energy_eV_per_atom": -1.359, "structure_is_by_analogy": true}], "energy_above_that_mixture_meV_per_atom": 83}, "structure": {"cell": {"a": 6.868, "c": 19.192}, "sites": [["Li", "3a", 0, 0, 0], ["Mn", "3a", 0, 0, 0.4895], ["Pa", "3a", 0, 0, 0.3068], ["Pa", "3a", 0, 0, 0.8114], ["Se", "9b", -0.0034, 0.3579, 0.2331], ["Se", "9b", 0.0163, 0.6683, 0.0687]], "relaxed_in": "r²SCAN+rVV10", "before_relaxation": {"source": "a calculated one from the Alexandria database", "space_group": "R3", "cell": {"a": 6.854, "c": 19.296}, "sites": [["Li", "3a", 0, 0, 0], ["Mn", "3a", 0, 0, 0.4863], ["Pa", "3a", 0, 0, 0.3122], ["Pa", "3a", 0, 0, 0.8161], ["Se", "9b", 0.0021, 0.3525, 0.2363], ["Se", "9b", 0.0179, 0.6678, 0.0711]]}}, "notes_on_the_results": {"notes": ["Through its 6 Se, Li shares a face with 1 Pa, edges with 3 Pa, and corners with 6 Mn and 3 Pa. Through its 6 Se, Mn shares a face with 1 Pa, edges with 3 Pa, and corners with 6 Li and 3 Pa. Through its 6 Se, Pa1 shares a face with 1 Mn, edges with 3 Li, and corners with 3 Mn and 6 Pa (Pa–Se–Pa 128 to 133°). Through its 6 Se, Pa2 shares a face with 1 Li, edges with 3 Mn, and corners with 3 Li and 6 Pa (Pa–Se–Pa 128 to 133°).", "The formation energy is relative to bcc Li, antiferromagnetic δ-Mn (lower in r²SCAN+rVV10 than its usual form), tetragonal Pa and trigonal Se."]}, "run_times": {"relaxation_and_ground_state": ["The learned potential PET-OMat, first guess at the structure, which DFT may not use (10 atoms): 11 s on 4 vCPUs (AMD EPYC).", "r²SCAN+rVV10 single point (10 atoms, 50 k-points, spin-polarised): 10 min on 4 vCPUs (Intel Xeon).", "r²SCAN+rVV10 relaxation (10 atoms, 196 k-points, spin-polarised, 9 steps): 6.8 min on 16 vCPUs (Intel Xeon).", "r²SCAN+rVV10 single point, 6 runs (spin-polarised): from 13 s (20 atoms, 32 k-points, light settings) to 45 s (20 atoms, 98 k-points) on 16 vCPUs, summing to 2.9 min.", "r²SCAN+rVV10 single point (10 atoms, 4×4×4 k-mesh, spin-polarised, light settings): 30 s on 4 vCPUs (Intel Xeon).", "r²SCAN+rVV10 single point with band energies, 3 runs (20 atoms, spin-polarised): from 17 s (32 k-points, bands at 8 k-points) to 82 s (98 k-points, bands at 47 k-points) on 16 vCPUs (Intel Xeon), summing to 2.4 min.", "r²SCAN+rVV10+SOC single point with band energies (20 atoms, 32 k-points, bands at 8 k-points): 27 s on 16 vCPUs (AMD EPYC).", "Together these used 4.1 vCPU-hours."]}}